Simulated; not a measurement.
{"formula": "MnRh2Ir", "space_group": "I-4m2", "property": "magnetic ground state among collinear orders", "method": {"name": "r²SCAN", "program": "dft", "known_error": "On metals of V to Ni other than oxides and halides in our tests, it told rightly whether a magnet has a net moment or is an antiferromagnet in 82 of 96, made strong magnets' net moments 14% too large on average, and gave moments to 13 of 22 that have no magnetic order. Its competing phases and elements may have used any of our builds. Put on one zero, their energies agreed within 0.13 meV per atom in nine of ten, but about one magnetic run in fifty ended in another state."}, "notes": ["The moments are spins alone, and a site's is that within a sphere whose radius is about 0.4 of its atom's shortest bond.", "A label such as Rh1 counts that element's sites, in the structure's order.", "The values with spin–orbit coupling rest on a further run, with no atom moved and the spins started along c. All the others leave it out.", "Plain r²SCAN's moments in the antiferromagnetic metals that we tested were about right where the measured ones are large, but 1 to 2 μB too high where those are about 2 μB or less. Plain r²SCAN also gives moments, small or large, to many metals that have no magnetic order."], "caution": "Some of these results are doubtful; see the notes after them.", "structure": {"cell": {"a": 3.805, "c": 7.627}, "sites": [["Mn", "2a", 0, 0, 0], ["Rh", "2b", 0, 0, 0.5], ["Rh", "2c", 0, 0.5, 0.25], ["Ir", "2d", 0, 0.5, 0.75]], "relaxed_in": "r²SCAN", "starting_structure": "a calculated one from the Alexandria database"}, "values": {"magnetic_order": "antiferromagnetic", "kind_of_order_is_decided_in_this_method": true, "net_moment_μB_per_formula_unit": 0.0, "site_moments_μB": {"Mn": [3.69, -3.69], "Rh1": [0.11, -0.11]}, "with_spin_orbit": {"sizes_of_spin_moments_μB": {"Mn": 3.69}}, "without_it_on_the_same_k_points": {"sizes_of_spin_moments_μB": {"Mn": 3.7}}, "list_of_orders": [{"order": "the ground state's order (spins opposed in none of the Mn–Mn pairs at 3.83 Å and all at 4.66 Å)", "energy_meV_per_magnetic_atom": -201}, {"order": "spins opposed in half of the Mn–Mn pairs at 3.83 Å and half at 4.66 Å", "energy_meV_per_magnetic_atom": -142}, {"order": "spins opposed in half of the Mn–Mn pairs at 3.83 Å and 3/4 at 4.66 Å", "energy_meV_per_magnetic_atom": -141}, {"order": "spins opposed in all of the Mn–Mn pairs at 3.83 Å and half at 4.66 Å", "energy_meV_per_magnetic_atom": -122}, {"order": "parallel spins", "energy_meV_per_magnetic_atom": 0}]}, "ground_state": {"method": "r²SCAN", "program": "dft", "energy_above_hull_meV_per_atom": 15}, "notes_on_the_results": {"notes": ["By their coarse meshes of k-points, the list's energies can be several meV off.", "Spins are parallel out to 3.81 Å, and opposed in all of the Mn–Mn pairs at 4.67 Å and in none at 5.38 Å. The spins form alternating (001) layers, 3.8 Å apart.", "This is the lowest state found from five collinear starts. The list's distances and energies, per Mn, are from rougher runs with fewer k-points, on the structure relaxed from parallel spins. With the two compared states relaxed and with the full k-points, this state lies 199 meV per Mn below parallel spins."]}}